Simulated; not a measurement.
{"formula": "C10H10Cu3N4O12", "space_group": "P2_1/c", "property": "relaxed structure and formation energy", "method": {"name": "r²SCAN+rVV10", "program": "dft", "known_error": "On molecular and organic crystals with hydrogen in our tests, none with a Hubbard U, it put 14 formation energies 0.1 eV per atom below their measured enthalpies, and made volumes 5% too small, on average. Its competing phases and elements may have used any of our builds. Put on one zero, their energies agreed within 0.13 meV per atom in nine of ten, but about one magnetic run in fifty ended in another state."}, "notes": ["The hull is built from a list of measured and predicted phases of these elements, in the same method. Most of those were relaxed by a learned potential and then loosely by DFT, which in a few left the potential's cell as it was.", "In our tests the cohesive energies of 22 transition metals missed by 0.4 eV per atom on average, and a compound carries its elements' errors in proportion.", "The formation energy leaves out zero-point energy, which matters with so much hydrogen.", "An organic compound can lie far above the hull and still keep, since its bonds change only over high barriers.", "The groups are judged by their atoms' distances, and leave out bonds to metals.", "A label such as Cu1 counts that element's sites, in the structure's order.", "The formation energy is relative to fcc Cu, graphite, O₂ molecules, N₂ molecules and H₂ molecules.", "Our list of phases has no other structure of this formula, so none was compared.", "r²SCAN binds monovalent Cu in oxides too weakly against divalent Cu and the metal, by about 0.1 eV for each Cu atom in our test against measurement. So it makes Cu₂O unstable against CuO and Cu, though the real one is stable.", "Without a U, the gap in r²SCAN+rVV10 of a compound with moments on an open d shell can be several times too narrow.", "r²SCAN+rVV10 can choose the wrong magnetic order, or give one to a crystal that really has none."], "caution": "Some of these results are doubtful; see the notes after them.", "values": {"formation_energy_eV_per_atom": -0.663, "energy_above_hull_meV_per_atom": 156, "cohesive_energy_eV_per_atom": 4.93, "band_gap_eV": 1.55, "gap_is_direct": false, "least_direct_gap_eV": 1.59, "density_g_per_cm3": 2.67, "volume_Å3_per_atom": 9.08, "magnetic_order": "ferrimagnetic", "kind_of_order_is_decided_in_this_method": false, "net_moment_μB_per_formula_unit": 1.0, "covalent_groups_of_non_metals_per_formula_unit": {"C5HN2O4": 2, "H2O": 4}, "dimensions_of_bonding": 2, "is_polar": false, "nearest_neighbours_Å": {"O–H": 0.98, "C–H": 1.08, "C–O": 1.24, "N–N": 1.32, "C–N": 1.36, "Cu–O": 1.93, "Cu–N": 1.95}, "neighbours": {"Cu1": "2 N at 1.96 Å and 4 O (2 at 1.96 and 2 at 2.58 Å)", "Cu2": "4 O at 1.93 to 2.24 Å and 1 N at 1.95 Å", "C1 and C5": "2 O at 1.24 to 1.30 Å (124 to 126° apart) and 1 C at 1.46 to 1.47 Å", "C2 and C4": "1 N at 1.36 Å and 2 C at 1.39 to 1.47 Å", "C3": "1 H at 1.08 Å and 2 C at 1.39 Å (C–C–C 103°)", "O1": "1 C at 1.24 Å and 1 Cu at 2.58 Å (C–O–Cu 120°)", "O2, O5 and O6": "1 C at 1.26 to 1.30 Å and 1 Cu at 1.93 to 2.04 Å (C–O–Cu 113 to 134°)", "O3": "2 H at 0.98 and 1.00 Å (104° apart) and 1 Cu at 1.98 Å", "O4": "2 H at 0.98 and 0.99 Å (106° apart) and 1 Cu at 2.24 Å", "N1 and N2": "1 N at 1.32 Å, 1 C at 1.36 Å (N–N–C 108°) and 1 Cu at 1.95 to 1.96 Å", "H1": "1 C at 1.08 Å", "H2": "1 O at 1.00 Å, facing 1 O at 1.59 Å (O–H···O 174°)", "H3, H4 and H5": "1 O at 0.98 to 0.99 Å, facing 1 O at 1.77 to 1.90 Å (O–H···O 146 to 174°)"}, "shortest_distances_of_other_pairs_Å": {"Cu–C": 2.75, "Cu–Cu": 3.92}, "lowest_mixture_of_other_formulas": [{"formula": "NH4HCO3", "space_group": "Pccn", "share_of_atoms": 0.385, "formation_energy_eV_per_atom": -0.965, "structure_is_from": "the Materials Project"}, {"formula": "C3H3O3N3", "space_group": "C2/c", "share_of_atoms": 0.256, "formation_energy_eV_per_atom": -0.711, "structure_is_from": "the Materials Project"}, {"formula": "CO2", "space_group": "Pa-3", "share_of_atoms": 0.192, "formation_energy_eV_per_atom": -1.384, "structure_is_from": "the Materials Project"}, {"formula": "C", "share_of_atoms": 0.09}, {"formula": "Cu", "share_of_atoms": 0.077}], "energy_above_that_mixture_meV_per_atom": 156}, "structure": {"cell": {"a": 11.614, "b": 9.601, "c": 6.673, "beta": 107.92}, "sites": [["Cu", "2a", 0, 0, 0], ["Cu", "4e", 0.3883, 0.0106, 0.168], ["C", "4e", 0.0337, 0.7261, 0.9005], ["C", "4e", 0.0933, 0.2375, 0.6063], ["C", "4e", 0.1875, 0.1426, 0.6445], ["C", "4e", 0.2867, 0.2257, 0.6522], ["C", "4e", 0.4171, 0.2008, 0.7112], ["O", "4e", 0.0782, 0.6147, 0.8662], ["O", "4e", 0.0918, 0.6567, 0.4378], ["O", "4e", 0.3128, 0.6224, 0.4396], ["O", "4e", 0.3215, 0.5969, 0.9092], ["O", "4e", 0.454, 0.0757, 0.7381], ["O", "4e", 0.4835, 0.1924, 0.2348], ["N", "4e", 0.1345, 0.132, 0.089], ["N", "4e", 0.2518, 0.1392, 0.117], ["H", "4e", 0.1845, 0.0321, 0.6692], ["H", "4e", 0.2284, 0.6422, 0.438], ["H", "4e", 0.2335, 0.5971, 0.8876], ["H", "4e", 0.3488, 0.7151, 0.4424], ["H", "4e", 0.3594, 0.558, 0.049]], "relaxed_in": "r²SCAN+rVV10", "before_relaxation": {"source": "a measured one from the Crystallography Open Database", "space_group": "P2_1/c", "cell": {"a": 11.633, "b": 9.601, "c": 6.923, "beta": 106.01}, "sites": [["Cu", "2a", 0, 0, 0], ["Cu", "4e", 0.3895, 0.0094, 0.1685], ["C", "4e", 0.0346, 0.7268, 0.8973], ["C", "4e", 0.0944, 0.2385, 0.6132], ["C", "4e", 0.188, 0.1449, 0.6559], ["C", "4e", 0.287, 0.227, 0.66], ["C", "4e", 0.4174, 0.2021, 0.7156], ["O", "4e", 0.0781, 0.6165, 0.8633], ["O", "4e", 0.0923, 0.6571, 0.4407], ["O", "4e", 0.316, 0.6236, 0.4564], ["O", "4e", 0.3268, 0.59, 0.9123], ["O", "4e", 0.4532, 0.079, 0.7467], ["O", "4e", 0.4828, 0.1911, 0.2395], ["N", "4e", 0.1345, 0.1321, 0.0907], ["N", "4e", 0.2524, 0.1387, 0.1179], ["H", "4e", 0.1854, 0.0473, 0.6775], ["H", "4e", 0.248, 0.642, 0.439], ["H", "4e", 0.263, 0.587, 0.88], ["H", "4e", 0.349, 0.694, 0.461], ["H", "4e", 0.355, 0.541, 0.03]]}}, "measured": ["Measured at 200 K: a = 11.633 Å, b = 9.601 Å, c = 6.923 Å and β = 106.01° (Inorganic Chemistry, 2003; COD 4313695). The relaxed volume is 4.7% smaller. In the measured cell, the relaxed fractional coordinates put every atom but H within 0.12 Å of its measured place, and every H within 0.38 Å. A measured place of H is often rough, above all where it was found with X-rays, which hardly see H and put it too near the atom that it is bonded to."], "notes_on_the_results": {"notes": ["DFT reaches this structure both by itself and after a learned potential has taken the relaxation's first steps. No distortion of lower symmetry was looked for, except any that an order of spins or orbitals brings, so the crystal may be unstable against one.", "The strongest bonds, judged by their lengths, form layers, and the shortest contact between those is O–H at 1.77 Å. Between atoms other than H it is Cu–O at 2.58 Å.", "The magnetic order is undecided, since the lowest states are too close to rank with confidence.", "The band gap is indirect, from Γ to the zone-boundary point k = (0.5, 0, 0). At their nearest, the two edges' k-points lie 0.28 Å⁻¹ apart. Both edges of the gap belong to the minority spin. The least direct gap within one spin lies at the zone-boundary point k = (0.5, 0, 0). Here k is in the reciprocal axes of the conventional cell."]}, "run_times": {"relaxation_and_ground_state": ["The learned potential PET-MAD, first guess at the structure, which DFT may not use (78 atoms): 43 s on 4 vCPUs (AMD EPYC).", "r²SCAN+rVV10 single point, 27 runs: from 9 s (78 atoms, 12 k-points, light settings) to 28 s (156 atoms, 6 k-points, spin-polarised, light settings) on 16 vCPUs (AMD EPYC), summing to 8.5 min.", "r²SCAN+rVV10 relaxation, 11 runs (spin-polarised): from 24 s (78 atoms, 16 k-points, 2 steps) to 3.5 min (156 atoms, 36 k-points, 2 steps) on 16 vCPUs (AMD EPYC), summing to 16 min.", "r²SCAN+rVV10 single point with band energies, 2 runs (78 atoms, 72 k-points, spin-polarised): 63 s (bands at 17 k-points) and 1.7 min (bands at 46 k-points) on 16 vCPUs (AMD EPYC).", "Together these used 7.2 vCPU-hours."]}}